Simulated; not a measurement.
{"formula": "WSe2", "space_group": "P6_3/mmc", "property": "point defect", "of": {"defect": "Pd on W's site"}, "method": {"name": "DD-RSH-CAM supercell at one k-point, with the atoms relaxed from where r²SCAN+rVV10 left them after a search in PBEsol, and corrected for its size", "program": "VASP 6.6.1, with our DFT code for the band gap and the permittivities, and pydefect 0.10.1 for the correction", "known_error": "Only four levels of V to Ni in semiconductors were checked, which were 0.5 eV from measured ones on average and up to 1.2; those tests had no relaxation in the hybrid and no 4d or 5d guest. This method failed a later check on impurities of many sorts, though it would have passed without the cases in Ge. It missed 6 of 24 measured levels, and we allowed at most a fifth. With each missed one put at a band edge, it was off by 19% of the gap on average, and a guess of mid-gap by 28%. That leaves out 82 more, which it hadn't settled or hadn't been run for. Of the 17 in hosts other than Ge it missed 3, and was off by 14%, against that guess's 25%."}, "notes": ["Charges from +2 to −4 were calculated, in a supercell of 54 atoms whose images lie 9.9 Å apart. There, at one mean-value k-point, away from Γ, VASP relaxed 33 defect structures with PBEsol, and then, with r²SCAN+rVV10, the best at each charge that the defect held. A relaxation stops, often at its first step in the second functional, once it is predicted to gain under 4 meV more in the first or 8 meV in the second, and that gain is counted. One that runs out of steps may have up to 50 meV left. The size correction (after Kumagai and Oba) uses a static permittivity of 6.4 to 14.6 by axis.", "Each charge's spin was chosen at a k-point that splits degenerate levels, and in PBEsol unless another came close there, so a higher one may be the true one. Only the nearest neighbours are listed, so longer bonds may be left out.", "The remaining notes are on the crystal's structure and ground state.", "The gap in r²SCAN+rVV10 is typically 20 to 30% too narrow, by our tests."], "caution": "Some of these results are doubtful; see the notes after them.", "structure": {"cell": {"a": 3.3, "c": 13.149}, "sites": [["W", "2c", "1/3", "2/3", 0.25], ["Se", "4f", "1/3", "2/3", 0.6233]], "relaxed_in": "r²SCAN+rVV10", "starting_structure": "a measured one from the Crystallography Open Database"}, "values": {"host_band_gap_eV": 1.52}, "ground_state": {"method": "r²SCAN+rVV10", "program": "our DFT code", "energy_above_hull_meV_per_atom": 0, "magnetic_order": "none"}, "notes_on_the_results": {"notes": ["VASP then relaxed the perfect cell and seven of the defect's structures in DD-RSH-CAM, on the same lattice but without dispersion forces. The perfect cell's atoms moved by up to 0.02 Å, which gained 0.21 eV, and the defect's structures were given the same moves beforehand. The valence-band top is the perfect cell's highest level, moved by r²SCAN's step from its k-point to the true top. The gap of 1.52 eV is DD-RSH-CAM's by our DFT code on r²SCAN's structure, plus the 0.02 eV by which relaxing widened it at the cell's k-point. These values leave out spin–orbit coupling, which narrows the ground state's gap by 0.08 eV. DD-RSH-CAM's share of exact exchange falls from 100% at short range to 8% at long range, which is the inverse of the crystal's electronic permittivity, and is half way between at 0.4 Å. Where a band edge is made of d levels whose shell isn't full, DD-RSH-CAM's gap can be far too wide: by 1 to 3 eV in the monoxides from MnO to NiO (Liu et al., 2020, J. Phys.: Condens. Matter 32, 015502). In our tests it is 0.7 eV too wide in TiO₂, whose shell is empty, and in LiCoO₂, whose cobalt has no moment, it is 6.5 eV where HSE06 gives 4.2.", "With r²SCAN+rVV10, VASP also ran the states that are stable or nearly so in a larger supercell, of 114 atoms whose images lie 14.4 Å apart, but at a charge of +2, a filled level lies too near an empty one there to be sure that it holds its electrons. So they all keep the first cell's energies, of which that state's is less sure than usual.", "As the Fermi level rises through the gap, the defect's charge goes from +1 to 0, then −1, then −2. (+1/0) lies 0.18 eV above the valence-band top and 1.34 eV below the conduction-band bottom. (0/−1) lies 0.85 eV above the valence-band top and 0.67 eV below the conduction-band bottom. (−1/−2) lies 1.44 eV above the valence-band top and 0.08 eV below the conduction-band bottom.", "Counting from the valence-band top, the study from r²SCAN+rVV10's energies, in HSE06's gap of 1.5 eV, has (+1/0) at 0.17 eV; (0/−1) at 0.82 eV; (−1/−2) at 1.32 eV. That puts (+1/0) 1.33 eV, (0/−1) 0.68 eV and (−1/−2) 0.18 eV below HSE06's conduction-band bottom.", "At a charge of −2, it has 4 Se at 2.40 to 2.43 Å and 2 W at 2.85 Å, where W had 6 Se at 2.51 Å (of which 2 Se are now 2.95 to 3.07 Å away), and lies 0.7 Å off the site. At a charge of −1, with one unpaired electron and 77% of the atoms' spin on four W, it has 5 Se at 2.40 to 2.73 Å and 2 W at 2.88 Å, where W had 6 Se at 2.51 Å (of which 1 Se is now 3.27 Å away), and lies 0.6 Å off the site. At a charge of 0, it has 5 Se at 2.40 to 2.68 Å and 2 W at 2.91 Å, where W had 6 Se at 2.51 Å (of which 1 Se is now 3.29 Å away), and lies 0.6 Å off the site. At a charge of +1, with one unpaired electron and 68% of the atoms' spin on two W, it has 5 Se at 2.42 to 2.67 Å and 1 W at 2.93 Å, where W had 6 Se at 2.51 Å (of which 1 Se is now 3.29 Å away), and lies 0.5 Å off the site.", "At a charge of +2 it can rearrange, but the best such structure that was found misses being stable by 0.41 eV where it comes nearest: it has 6 Se at 2.49 to 2.55 Å, where W had 6 Se at 2.51 Å.", "The defect's own relaxation in DD-RSH-CAM gained 0.01 eV at +2, 0.01 eV at +1, 0.01 eV at 0, 0.01 eV at −1, 0.02 eV at −2, 0.01 eV at −3 and 0.02 eV at −4.", "At a charge of −1 the defect can capture a hole from the valence-band top, which frees 0.85 eV. The atoms then move, by 13.7 amu^½ Å in mass-weighted distance, and give 0.06 eV to phonons, so the emission peaks at 0.79 eV. They relax too little within the cell for the phonons' energy to be told from noise, but by a classical estimate the band is 0.13 eV wide at half its height at 300 K. As it came, that energy is 15 meV, for a Huang–Rhys factor of 4.1, which is only for information. The two states' parabolas cross 2.6 eV up, which is the classical barrier to capture without light. Any error in DD-RSH-CAM's gap passes into these energies. This isn't the light of a transition within Pd's own d or f shells, which wasn't calculated. With so little relaxation the barrier can't be told from noise either. This hybrid's light wasn't checked against measurement.", "Where Pd has a partly filled d or f shell, its levels are less sure, since its starting structures and spins come from semilocal functionals, and a hybrid too can misplace such a shell. That near the conduction-band bottom, and at so high a charge, (−1/−2) may not lie in the gap at all, given the error of the correction for the cell's size.", "In r²SCAN another spin lay about as low at a charge of +1, 0 and −2. The hybrid may not have been run with that spin, so such a charge may be more stable than it seems here.", "The functionals r²SCAN+rVV10, HSE06 and DD-RSH-CAM agree that this defect can turn positive (a donor level) or negative (an acceptor level), and that it is stable at a charge of +1, 0, −1 and −2. A level counts here however deep it is, and needn't dope the crystal. Of the levels that can be compared, (−1/−2) differs most: r²SCAN+rVV10, HSE06 and DD-RSH-CAM put it 88%, 95% and 95% of the way up their gaps, and differ by 7% of the gap. These results aren't independent: each hybrid starts from r²SCAN+rVV10's structures and spins and tries no other charge, and r²SCAN+rVV10 takes HSE06's band edges.", "Across a series of dopants on W's site in this crystal, r²SCAN+rVV10, HSE06 and DD-RSH-CAM mostly agree on the trend of the levels that all three give as values. Among 15 dopants, 109 pairs of those levels have the same charges and lie at least 5% of the gap apart in some functional, and all three put 108 of these pairs in the same order. That leaves out any level that one of them doesn't settle, on which they may agree less. On whether a dopant can turn positive, negative, both or neither anywhere in the gap, they agree for 13 of the 15 whose stable charges all three give."]}, "run_times": {"this_property": ["Our DFT code, r²SCAN DFPT permittivity and Born charges with their ground state (6 atoms, 128 k-points, further k-points of its own for the field's response): 41 s on 4 vCPUs (Intel Xeon).", "Our DFT code, RPA@r²SCAN dielectric matrix at one q-point with its ground state (6 atoms, 9 k-points, 1,113 empty bands, 150 eV screening cutoff): 21 s on 16 vCPUs (Intel Xeon).", "Our DFT code, DD-RSH-CAM single point (6 atoms, 128 k-points): 33 s on 16 vCPUs (Intel Xeon).", "Our DFT code, DD-RSH-CAM's screened stand-in single point with band energies (6 atoms, 128 k-points, bands at 3 k-points): 23 s on 16 vCPUs (AMD EPYC).", "Our DFT code, r²SCAN single point, 2 runs (6 atoms): 4 s (363 k-points) and 6 s (98 k-points) on 4 vCPUs.", "Our DFT code, r²SCAN single point with band energies, 3 runs (6 atoms): from 4 s (98 k-points, bands at 27 k-points) to 15 s (243 k-points, bands at 4 k-points) on 4 vCPUs, summing to 28 s.", "Our DFT code, HSE06 single point with band energies (6 atoms, 128 k-points, bands at 3 k-points): 21 s on 16 vCPUs (AMD EPYC).", "Our DFT code, r²SCAN DFPT Γ-point phonons, permittivity and Born charges with their ground state (6 atoms, 128 k-points, further k-points of its own for the field's response): 44 s on 4 vCPUs (AMD EPYC 9R45).", "pydefect, finite-size charge corrections, 48 runs: 2 to 4 s each on 4 vCPUs, summing to 2.2 min.", "Its runs, timed or not, include those on the perfect crystal, and the semilocal search for the defect's structures."]}}